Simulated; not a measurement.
{"formula": "CaGa2As2O7", "space_group": "R32", "property": "band gap", "method": {"name": "HSE06, without phonons or spin–orbit coupling, but for the values that name the coupling", "program": "dft"}, "notes": ["HSE06's band edges were sought on its k-mesh, at points where the ground state's bands lie at or near their edges, and where its own levels pointed to a narrower gap. So a place that symmetry doesn't fix is usually taken from those bands, and is only rough.", "Coordinates of k are in the reciprocal axes of the conventional cell."], "values": {"band_gap_eV": 5.3, "gap_type": "indirect", "valence_top_at": "Γ", "conduction_bottom_at": "near k = (0.33, 0.33, 0)", "least_direct_gap_eV": 5.46, "least_direct_gap_at": "near k = (0.33, 0.29, 1.07)", "band_gap_with_spin_orbit_eV": 5.3}, "structure": {"cell": {"a": 5.174, "c": 23.58}, "sites": [["Ca", "3a", 0, 0, 0], ["Ga", "6c", 0, 0, 0.425], ["As", "6c", 0, 0, 0.2317], ["O", "3b", 0, 0, 0.5], ["O", "18f", 0.0264, 0.3103, 0.2704]], "relaxed_in": "r²SCAN", "starting_structure": "a calculated one from the Open Quantum Materials Database"}, "ground_state": {"method": "r²SCAN", "program": "dft", "energy_above_hull_meV_per_atom": 21, "band_gap_eV": 4.39, "magnetic_order": "none"}, "notes_on_the_results": {"notes": ["Spin–orbit coupling doesn't change the gap in r²SCAN on this structure, and so is taken not to change HSE06's."], "on_the_method": {"known_error": "In our tests on crystals other than halides to which it gave 4 to 6 eV, HSE06 missed 14 measured band gaps by 0.4 eV on average, nearly always too narrow, and 28 edges of absorption by as much, either way."}}, "run_times": {"this_property": ["HSE06 single point with band energies (12 atoms, 32 k-points, bands at 2 k-points): 23 s on 16 vCPUs (AMD EPYC).", "r²SCAN+SOC single point with band energies (12 atoms, 49 k-points, with a search for the band edges over many further k-points): 26 s on 16 vCPUs (AMD EPYC).", "Together these used 13 vCPU-minutes.", "Of these, the runs added for a study of the band edges with spin–orbit coupling (methods run: r²SCAN+SOC) used 6.9 vCPU-minutes.", "A calculation may also rest on runs that weren't added for it."]}}